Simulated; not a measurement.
{"formula": "Sr3CeS7", "space_group": "Imm2", "property": "orbital make-up of the electronic states", "method": {"name": "r²SCAN+rVV10, with Löwdin's projections of the states", "program": "our DFT code", "known_error": "In our tests on 61 crystals, our DFT code and VASP agreed within 0.05 eV on a centre and 1 point on a share nine times in ten, but another choice of orbitals often changes a share by 10 to 60% of itself, and typically moves a centre by 0.1 eV, or by 0.3 for an early metal's d and 0.7 for a metal's p."}, "notes": ["Our DFT code projects the states on free atoms' orbitals, made orthogonal by Löwdin's method, and our own script averages over energy, so counts and shares are approximate.", "A shell's centre is the mean energy of the middle 80% of its filled states, over all its element's atoms, and its marks are the means around their 10% and 90% points. Its count includes its share of the bonds, so a formally empty shell has one too.", "Energies are from the valence-band top, and states are counted down to −12 eV, or −17 for Ce 5d and S 3p. A shell may have gaps between its marks, so its centre is a mean and needn't be a level. Weight in a distant band can pull a mark far out, and the centre too.", "The shares of the highest filled and the lowest empty state are means over any states that are degenerate with them. Those within 0.3 eV can differ, since a flatter band nearby can outweigh that state.", "The rest of the states lies in shells that aren't named, such as most elements' outer s, or in no orbital, as between the atoms. Most metals' empty p shells aren't projected on, so their neighbours' counts and shares take in part of that weight.", "The empty d shell of Sr is projected on for the shares, and not for the counts.", "The d shells of Sr and Ce are wide enough to take in part of the neighbours' states, so their weight in the filled states can be too high.", "These states are calculated without spin–orbit coupling, which would split Ce 4f.", "The remaining notes are on the crystal's structure and ground state.", "r²SCAN leaves the 4f electron of trivalent Ce at the Fermi level, which can make an insulator a metal. A partly filled 4f shell has several states in r²SCAN, and a calculation can end in one that is up to 0.1 eV per atom above the lowest.", "The gap in r²SCAN+rVV10 is typically 20 to 30% too narrow, by our tests."], "caution": "The crystal's structure or ground state is in some doubt; see the notes after the results.", "structure": {"cell": {"a": 5.426, "b": 11.505, "c": 8.799}, "sites": [["Sr", "2a", 0, 0, 0], ["Sr", "4d", 0, 0.261, 0.2952], ["Ce", "2b", 0, 0.5, 0.9084], ["S", "2a", 0, 0, 0.3452], ["S", "4c", 0.3076, 0, 0.709], ["S", "4d", 0, 0.2638, 0.9494], ["S", "4d", 0, 0.4095, 0.6042]], "relaxed_in": "r²SCAN+rVV10", "starting_structure": "a calculated one, made by putting other elements into a structure from the Materials Project or the Crystallography Open Database and relaxing it with the learned potential PET-OMat"}, "values": {"filled_shells": {"Ce 5d": {"electrons_per_atom": 2.2, "centre_eV": null, "lower_mark_eV": null, "upper_mark_eV": -1.2}, "Ce 4f": {"electrons_per_atom": 1.0, "centre_eV": -0.92, "lower_mark_eV": -2.2, "upper_mark_eV": -0.3}, "S 3p": {"electrons_per_atom": 4.8, "centre_eV": -2.1, "lower_mark_eV": -4.6, "upper_mark_eV": -0.5}}, "shares_within_0.3_eV_of_the_valence_band_top_percent": {"S 3p": 87, "Sr 4d": 6, "Ce 4f": 5, "Ce 5d": 1, "the rest": 2}, "shares_within_0.3_eV_of_the_conduction_band_bottom_percent": {"Ce 4f": 93, "S 3p": 5, "Sr 4d": 1, "Ce 5d": 1, "the rest": 1}, "shares_of_the_highest_filled_state_percent": {"S 3p": 84, "Ce 4f": 12, "Sr 4d": 2, "the rest": 2}, "shares_of_the_lowest_empty_state_percent": {"Ce 4f": 96, "S 3p": 2, "Sr 4d": 1, "the rest": 1}}, "ground_state": {"method": "r²SCAN+rVV10", "program": "our DFT code", "energy_above_hull_meV_per_atom": 3, "magnetic_order": "none"}, "notes_on_the_results": {"notes": ["Part of Ce 5d lies far down, among the s bands, which pull its lower mark down to −11.8 eV, and can pull its centre too, which comes out at −3.73 eV, so neither is given as a value.", "The remaining notes are on the crystal's structure and ground state.", "Its Ce comes out tetravalent, with no moment, which is doubtful in a compound without N, O, F or Cl: in our tests Ce was trivalent in all 30 such compounds that had a gap and a measured structure, though most of their formulas ask for that. So the real crystal, if it exists, may have moments on Ce, and then a narrower gap or none, whatever the method's usual error."]}, "run_times": {"this_property": ["Our DFT code, r²SCAN+rVV10 single point with density of states, 2 runs (11 atoms, 6×6×6 k-mesh, 12×12×12 k-mesh for the density of states): 82 s to 1.7 min each on 16 vCPUs (Intel Xeon).", "Of these, the runs added for the analysis of the shells (methods run: r²SCAN+rVV10) used 22 vCPU-minutes.", "Of these, the runs added for the analysis of the band edges (methods run: r²SCAN+rVV10) used 27 vCPU-minutes.", "A calculation may also rest on runs that weren't added for it."]}}